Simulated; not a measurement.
{"what": "The passage of one Mn atom through graphene with no defect.", "series": ["Metals through graphene with no defect (the metal changes)", "Mn through graphene with no defect, under biaxial tension (the strain changes)", "Mn through openings in graphene (the opening changes)", "Mn through sheets with no defect (the sheet changes)"], "method": "Plane-wave PAW DFT in our DFT code, with a smooth cutoff about 480 eV, Gaussian smearing of 0.05 eV, a dipole correction and a search for lower electronic states at each minimum and top. Structures, and every value that names no other method, are from r²SCAN+rVV10 on a shifted 2×2 k-mesh, at its own lattice constant. The values of HSE06+rVV10, rev-vdW-DF2, RPBE are single points at those structures, and not their own minima or saddles. HSE06's rVV10 has our DFT code's own fitted damping. RPBE has no dispersion. Each value under energies includes the change that r²SCAN+rVV10 gave on a shifted 4×4 k-mesh. The periodic cell is neutral, with one guest, and the sheet free-standing, with no substrate, metal film or field. Energies are static, with no zero-point or thermal terms, and with collinear spin and no spin–orbit coupling.", "search": "The learned potential PET-MAD-S 1.6 proposed the structures: it dropped the atom on up to ten spots of each face (or of one, where they're alike) and put it at 16 random places in the sheet, all within 2.3 Å of the cell's middle, and relaxed 9 ways through, of which 1 had its minima relaxed in DFT. The minima and tops given here were then relaxed in r²SCAN+rVV10, with every atom free and the cell fixed, the tops by a climbing elastic band. The atom was also dropped on any of the usual sites that those lacked in r²SCAN+rVV10 itself. The path is the lowest over all those hops, which may be joined through copies by symmetry. Hops that looked far lower than the highest weren't climbed. No path was tried on which the atom stays behind in place of one of the sheet's, so a lower route may exist.", "lab_check": "The barriers are unchecked, as we found no measured one for a metal's passage through a known opening. Against related measurements, mostly on supported sheets or bulk crystals, r²SCAN+rVV10 missed two of our marks. Taking a top under the free atom's energy plus 0.3 eV as passable, it gave 4 of 5 reported outcomes (3 of them inferred with DFT's help), but not the only one that was blocked, Au at bilayer silica. For K on graphene it gave a binding 46% (0.46 eV) stronger, and a height just over 7% lower, than those on graphite, against marks of 25% and 7%. It met our marks on 6 bond lengths in graphene's holes (1.2% off on average; 4 are EXAFS fits of N-doped carbon powders) and on adatoms' sites and magnetism (5 of 6 right, but not Co's site).", "known_errors": "The search can miss a lower path or minimum. A second one, with other random starts and twice the effort, moved 5 of 58 random cases' barriers by over 0.1 eV: one down by 0.4 eV (53%), and four up by 8 to 14%. Another learned potential led DFT to a barrier over 0.1 eV lower in 2 of 27 (by 4 to 5%), and to such a deeper minimum in 1 of 28 (by 7% of its binding). Cells about twice as large moved 10 barriers by 0.05 eV on average (1.5% of their mean, but 45% of the smallest), and their binding energies by up to 7%, though the cases that depend most on the k-mesh weren't among them. In 4 cases VASP, on the same structures, differed by up to 0.02 eV in the barrier (at most 8%) and up to 0.13 eV in the binding energy (29% of that one).", "definitions": "A minimum counts if the guest has pulled none of the sheet's atoms from its place, or else only where no other was found. A landing is the lowest such one that an atom dropped from that side relaxed into, which can lie within the sheet, or at which the proposed paths stopped at over 0.5 Å from the middle on that side, if the way from there has the same top. A barrier is the path's top over that landing, so it leaves out the energy to get away again afterwards. The binding energy is the free atom's and the empty sheet's, less that of the deepest minimum that counts, which needn't lie on the path. A height is over the sheet's middle plane, as that lies about the atom. The solid metal is Mn started in its antiferromagnetic γ form, which in r²SCAN+rVV10 slides to bcc.", "doubts": ["Some of these results are doubtful; see the notes after them."], "empty_sheet": {"cell": "C72", "unstrained_lattice_constant_A": 2.455, "faces_are_alike": true, "widest_straight_channel_radius_to_the_nuclei_A": 1.42, "buckling_A": 0.02, "cell_moment_muB": {"r²SCAN+rVV10": 0.0, "HSE06+rVV10": 0.0, "rev-vdW-DF2": 0.0, "RPBE": 0.0}, "work_function_of_the_upper_face_eV": 4.26}, "free_atom_moment_muB": {"r²SCAN+rVV10": 5.0, "HSE06+rVV10": 5.0, "rev-vdW-DF2": 5.0, "RPBE": 5.0}, "outcome": "In r²SCAN+rVV10 the cell's moment is 5 μB at the upper landing and 1 at the top, so the barrier assumes that the spin changes freely on the way.", "energies": {"barrier_from_above_eV": {"r²SCAN+rVV10": 8.27, "HSE06+rVV10": 9.26, "rev-vdW-DF2": 7.08, "RPBE": 7.13}, "binding_energy_eV": {"r²SCAN+rVV10": 0.41, "HSE06+rVV10": 0.03, "rev-vdW-DF2": 0.2, "RPBE": -0.24}, "top_over_the_free_atom_eV": {"r²SCAN+rVV10": 7.86, "HSE06+rVV10": 9.23, "rev-vdW-DF2": 6.88, "RPBE": 7.37}, "deepest_minimum_over_the_solid_metal_eV": {"r²SCAN+rVV10": 3.04}, "top_over_the_solid_metal_eV": {"r²SCAN+rVV10": 11.32}}, "agreement": {"barrier_from_above": "The 4 functionals span 2.18 eV (26% of r²SCAN+rVV10's value), and agree on the sign.", "binding_energy": "The 4 functionals span 0.65 eV (159% of r²SCAN+rVV10's value), and differ in sign.", "top_over_the_free_atom": "The 4 functionals span 2.35 eV (30% of r²SCAN+rVV10's value), and agree on the sign."}, "rates": {"about": "log₁₀ of the passages a second of an atom at the upper landing, by Arrhenius's law with an assumed, and not calculated, attempt frequency of 10¹³ per second. It leaves out getting away on the far side, and the atom's leaving by easier ways.", "at_100_C": {"r²SCAN+rVV10": -98.7, "HSE06+rVV10": -112.1, "rev-vdW-DF2": -82.6, "RPBE": -83.3, "spread_in_decades": 29.4}, "at_400_C": {"r²SCAN+rVV10": -48.9, "HSE06+rVV10": -56.3, "rev-vdW-DF2": -40.0, "RPBE": -40.4, "spread_in_decades": 16.3}}, "landing_from_above": {"height_A": 2.04, "nearest_neighbours_A": {"C": [2.49, 2.49, 2.49, 2.49, 2.5, 2.5]}, "guest_hirshfeld_moment_muB": 5.47, "guest_bader_charge_e": 0.65, "largest_move_of_a_sheet_atom_A": 0.04, "cell_moment_muB": {"r²SCAN+rVV10": 5.0, "HSE06+rVV10": 5.0, "rev-vdW-DF2": 5.0, "RPBE": 5.0}, "about_the_moments": "On the finer k-mesh r²SCAN+rVV10 gives the cell 5.74 μB, so these moments, and the splitting of any levels, come partly from the coarser one.", "work_function_of_the_upper_face_eV": 3.6}, "top_of_the_path": {"height_A": -0.27, "nearest_neighbours_A": {"C": [1.83, 1.86, 1.88, 1.97, 2.22, 2.27, 2.31]}, "guest_hirshfeld_moment_muB": 1.86, "guest_bader_charge_e": 1.16, "sheet_bonds_opened": ["C–C from 1.42 to 2.87 Å", "C–C from 1.42 to 3.15 Å"], "largest_move_of_a_sheet_atom_A": 1.93, "cell_moment_muB": {"r²SCAN+rVV10": 1.0, "HSE06+rVV10": 3.0, "rev-vdW-DF2": 1.0, "RPBE": 1.0}, "about_the_moments": "On so coarse a k-mesh a hybrid can give a sheet with little or no gap a false moment.", "work_function_of_the_upper_face_eV": 4.45, "energy_of_bending_the_sheet_alone_eV": 12.99}, "path": {"about": "From above to below, in r²SCAN+rVV10, without the finer mesh. Energies count from the landing from above, and the images' include the smearing's entropy.", "steps": [{"minimum_eV": 0.0, "height_A": 2.04, "nearest_neighbours_A": {"C": [2.49, 2.49, 2.49, 2.49, 2.5, 2.5]}}, {"hop": "climbed", "top_eV": 8.18, "images_height_A": [2.04, 2.13, 1.48, 0.98, -0.27, -1.03, -1.38, -2.11, -2.04], "images_eV": [0.0, 0.38, 5.5, 6.52, 8.18, 6.07, 5.74, 0.39, 0.0], "images_cell_moment_muB": [5.0, 5.0, 5.0, 5.0, 1.0, 1.0, 3.0, 5.0, 5.0]}, {"minimum_eV": 0.0, "height_A": -2.04, "nearest_neighbours_A": {"C": [2.49, 2.49, 2.49, 2.49, 2.5, 2.5]}}]}, "structures": {"about": "Cartesian positions in Å, from r²SCAN+rVV10, of the guest and of 24 of the sheet's atoms about its way.", "cell": [[14.728, 0.0, 0.0], [-7.364, 12.755, 0.0], [0.0, 0.0, 14.0]], "empty": ["C 0.00 1.42 0.00", "C 1.23 0.71 0.01", "C -1.23 3.54 0.00", "C 0.00 2.83 0.00", "C 2.45 -2.83 0.00", "C 1.23 -0.71 0.01", "C 2.45 -1.42 0.01", "C 2.45 1.42 0.01", "C 3.68 0.71 0.01", "C 1.23 3.54 0.00", "C 2.45 2.83 0.01", "C 3.68 -0.71 0.01", "C -3.68 0.71 0.00", "C -2.45 -2.83 0.00", "C -1.23 -3.54 0.00", "C -3.68 -0.71 0.00", "C -2.45 -1.42 0.00", "C -2.45 1.42 0.00", "C -1.23 0.71 0.00", "C -2.45 2.83 -0.01", "C 0.00 -2.83 0.01", "C 1.23 -3.54 0.00", "C -1.23 -0.71 0.00", "C 0.00 -1.42 0.01"], "landing_from_above": ["Mn 0.00 0.00 2.02", "C 0.00 1.43 -0.02", "C 1.24 0.71 -0.02", "C -1.23 3.55 -0.01", "C 0.00 2.85 0.00", "C 2.46 -2.84 -0.01", "C 1.24 -0.71 -0.02", "C 2.46 -1.42 -0.01", "C 2.46 1.42 0.00", "C 3.69 0.71 0.00", "C 1.23 3.55 0.01", "C 2.46 2.84 0.00", "C 3.69 -0.71 -0.01", "C -3.69 0.71 -0.01", "C -2.46 -2.84 0.00", "C -1.23 -3.55 0.00", "C -3.69 -0.71 0.00", "C -2.46 -1.42 0.00", "C -2.46 1.42 -0.01", "C -1.24 0.71 -0.02", "C -2.46 2.84 -0.01", "C 0.00 -2.85 -0.01", "C 1.23 -3.55 -0.02", "C -1.24 -0.71 -0.02", "C 0.00 -1.43 -0.02"], "top_of_the_path": ["Mn 0.14 -0.57 -0.58", "C -0.01 1.47 0.41", "C 1.19 0.77 0.22", "C -1.25 3.58 0.35", "C -0.02 2.88 0.33", "C 2.50 -2.89 -0.39", "C 1.54 -1.26 -1.78", "C 2.55 -1.53 -0.84", "C 2.42 1.41 0.00", "C 3.65 0.70 -0.25", "C 1.22 3.56 0.22", "C 2.44 2.84 0.11", "C 3.69 -0.71 -0.45", "C -3.71 0.73 0.33", "C -2.44 -2.80 -0.08", "C -1.23 -3.50 -0.34", "C -3.70 -0.69 0.25", "C -2.46 -1.40 0.24", "C -2.50 1.46 0.40", "C -1.28 0.74 0.51", "C -2.48 2.87 0.37", "C 0.04 -2.87 -0.72", "C 1.27 -3.58 -0.36", "C -1.31 -0.67 0.52", "C 0.37 -1.95 -1.81"]}, "notes_on_the_results": {"doubts": ["The finer k-mesh moved r²SCAN+rVV10's binding energy from 0.29 to 0.41 eV, so it probably depends on the cell's size too."]}, "run_times": ["relaxation with r²SCAN+rVV10 in our DFT code (2 atoms): 4 s on 8 vCPUs (AMD EPYC).", "starting structures, relaxed by the learned potential PET-MAD-S 1.6 (72 atoms): 62 s on 4 vCPUs (AMD EPYC).", "r²SCAN+rVV10 relaxations in our DFT code, with searches for lower electronic states, 6 runs (72 to 73 atoms): 69 to 443 s each on 16 vCPUs (AMD EPYC, Intel Xeon).", "a search for resting places and paths, by the learned potential PET-MAD-S 1.6 (73 atoms): 1,224 s on 8 vCPUs (AMD EPYC).", "r²SCAN+rVV10 climbing elastic band in our DFT code, with a search for lower electronic states at its top (73 atoms): 1,928 s on 16 vCPUs (Intel Xeon).", "single points in our DFT code, with searches for lower electronic states, by r²SCAN+rVV10, rev-vdW-DF2, RPBE, 4 runs (1 to 73 atoms): 38 to 743 s each on 16 vCPUs (AMD EPYC, Intel Xeon).", "HSE06+rVV10 single point in our DFT code, started from r²SCAN+rVV10's, with searches for lower electronic states, 4 runs (1 to 73 atoms): 14 to 41 s each on one H200.", "single points in our DFT code, with searches for lower electronic states, by r²SCAN+rVV10 (72 atoms): 232 s on 16 vCPUs (AMD EPYC).", "r²SCAN+rVV10 relaxation of the solid metal in our DFT code (2 atoms): 13 s on 8 vCPUs (AMD EPYC)."]}